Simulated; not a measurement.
{"formula": "CuNi2IrO6", "space_group": "P1", "property": "magnetic ground state among collinear orders", "method": {"name": "r²SCAN+U (U = 3 eV on Cu and 2.4 eV on Ni)", "program": "dft", "known_error": "On oxides and halides with a U in our tests, it told rightly whether a magnet has a net moment or is an antiferromagnet in 158 of 184, missed measured ordered moments by 0.3 μB on average, and gave an order to 10 of 11 that really have none. Its competing phases and elements may have used any of our builds. Put on one zero, their energies agreed within 0.13 meV per atom in nine of ten, but about one magnetic run in fifty ended in another state."}, "notes": ["The moments are spins alone, and a site's is that within a sphere whose radius is about 0.4 of its atom's shortest bond. That holds only a third to three quarters of a 4d or 5d ion's spin.", "A label such as Ni1 counts that element's sites, in the structure's order.", "The values with spin–orbit coupling rest on a further run, with no atom moved and the spins started along c. All the others leave it out.", "The magnetic orders were compared without spin–orbit coupling, which is strong on Ir, and can change which is lowest.", "Where Cu is beyond divalent, the gap and the moments can be false: r²SCAN with a U gave both to LaCuO₃, whose films are paramagnetic metals (Wang et al., arXiv:2504.07369, 2025).", "With a U, an order of the d orbitals can distort a crystal far more than it really does."], "caution": "Some of these results are doubtful; see the notes after them.", "values": {"magnetic_order": "ferrimagnetic", "kind_of_order_is_decided_in_this_method": true, "net_moment_μB_per_formula_unit": 2.0, "magnetisation_T": 0.23, "site_moments_μB": {"Cu": 0.6, "Ni1": 1.58, "Ni2": 1.53, "Ir": -0.91, "O4": -0.11, "O6": 0.06, "O2": 0.05, "O5": -0.06, "O3": -0.26, "O1": -0.1}, "with_spin_orbit": {"sizes_of_spin_moments_μB": {"Cu": 0.6, "Ni": 1.55, "Ir": 0.84, "O": {"from": 0.05, "to": 0.24}}, "net_spin_moment_μB_per_formula_unit": 2.15}, "without_it_on_the_same_k_points": {"sizes_of_spin_moments_μB": {"Cu": 0.6, "Ni": 1.56, "Ir": 0.91, "O": {"from": 0.05, "to": 0.26}}, "net_spin_moment_μB_per_formula_unit": 2.0}, "list_of_orders": [{"order": "the ground state's order (spins opposed in all of the Ir–Ni2 pairs at 2.74 Å, none of the Cu–Ni1 pairs at 2.80 Å, all of the Ir–Ni1 pairs at 2.94 Å, none of the Cu–Ni2 pairs at 2.95 Å, all of the Cu–Ir pairs at 3.56 Å, all at 3.69 Å and all at 3.72 Å)", "energy_meV_per_magnetic_atom": 0}, {"order": "spins opposed in all of the Ir–Ni2 pairs at 2.74 Å, all of the Cu–Ni1 pairs at 2.80 Å, none of the Ir–Ni1 pairs at 2.94 Å, none of the Cu–Ni2 pairs at 2.95 Å, all of the Cu–Ir pairs at 3.56 Å, all at 3.69 Å and all at 3.72 Å", "energy_meV_per_magnetic_atom": 26}, {"order": "spins opposed in none of the Ir–Ni2 pairs at 2.74 Å, none of the Cu–Ni1 pairs at 2.80 Å, all of the Ir–Ni1 pairs at 2.94 Å, none of the Cu–Ni2 pairs at 2.95 Å, none of the Cu–Ir pairs at 3.56 Å, all at 3.69 Å and all at 3.72 Å", "energy_meV_per_magnetic_atom": 27}, {"order": "Cu and Ir opposed to Ni (spins opposed in all of the Ir–Ni2 pairs at 2.74 Å, all of the Cu–Ni1 pairs at 2.80 Å, all of the Ir–Ni1 pairs at 2.94 Å, all of the Cu–Ni2 pairs at 2.95 Å, none of the Cu–Ir pairs at 3.56 Å, none at 3.69 Å and none at 3.72 Å) (0.7 μB on Cu)", "energy_meV_per_magnetic_atom": 29}, {"order": "Cu opposed to Ni (spins opposed in none of the Ir–Ni2 pairs at 2.74 Å, all of the Cu–Ni1 pairs at 2.80 Å, none of the Ir–Ni1 pairs at 2.94 Å, all of the Cu–Ni2 pairs at 2.95 Å, all of the Cu–Ir pairs at 3.56 Å, all at 3.69 Å and all at 3.72 Å) (0.4 μB on Ir)", "energy_meV_per_magnetic_atom": 95}]}, "structure": {"cell": {"a": 4.964, "b": 5.099, "c": 5.31, "alpha": 63, "beta": 89.52, "gamma": 61.62}, "sites": [["Cu", "1a", 0, 0, 0], ["Ni", "1a", 0.2064, 0.5817, 0.6106], ["Ni", "1a", 0.7201, 0.5671, 0.1282], ["Ir", "1a", 0.5143, 0.9731, 0.5291], ["O", "1a", 0.1284, 0.0863, 0.3137], ["O", "1a", 0.307, 0.0863, 0.8129], ["O", "1a", 0.4443, 0.4242, 0.3409], ["O", "1a", 0.5915, 0.512, 0.7993], ["O", "1a", 0.7977, 0.7946, 0.3153], ["O", "1a", 0.9076, 0.7863, 0.8135]], "relaxed_in": "r²SCAN+U (U = 3 eV on Cu and 2.4 eV on Ni)", "starting_structure": "a calculated one from the Alexandria database"}, "ground_state": {"method": "r²SCAN+U", "program": "dft", "energy_above_hull_meV_per_atom": 67}, "notes_on_the_results": {"notes": ["By their coarse meshes of k-points, the list's energies can be several meV off.", "The crystal's relaxation began in space group R3 with 10 atoms in the primitive cell, and didn't keep that symmetry.", "Spins are opposed in all of the Ir–Ni2 pairs at 2.74 Å and in none of the Cu–Ni1 pairs at 2.80 Å.", "This is the lowest state found from 36 collinear starts. The list's distances and energies, per Cu or Ni or Ir atom, are from rougher runs with fewer k-points, on the structure relaxed from parallel spins. Some spins of a parallel start turned over by themselves, so there is no relaxed parallel state to compare with. The list leaves out further states, from +28 up.", "The electrons with a U may settle in several states, and this is the lowest that a search found in this cell. The orbitals with a U have less symmetry than the starting structure, and the atoms were free to follow. A run that starts from free atoms' orbitals, with high parallel spins, ends instead in a metal. That lies 13 meV per atom above the lowest state that a search of the orbitals finds, with both on a starting guess that a learned potential had relaxed and DFT hadn't.", "The crystal has moments on Ir, which has no U, and in our tests on such compounds so narrow a gap in r²SCAN+U was typically a seventh of HSE06's."]}}